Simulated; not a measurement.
{"formula": "Ti6CoIn2", "space_group": "P-62m", "property": "Bader charges", "method": {"name": "r²SCAN, with Bader's analysis of the density", "program": "our DFT code", "known_error": "In our tests on over 100 crystals, our DFT code's and VASP's mean charges of an element differed by 0.01 e in the median, and by about 0.3 e at most, in perchlorates, where our DFT code's match a calculation with all the electrons."}, "notes": ["Sites are numbered by element in the order of the structure's list, and are given only where an element's atoms differ by 0.05 e or more.", "A Bader charge is not an oxidation state: in a salt it's usually smaller, and in an alloy it also counts how the atoms share the space.", "Our own script averages the atoms' charges, and gives any maximum of the density on a bond between two like atoms of a non-metal or metalloid to those atoms.", "Electrons between the atoms, as in an electride, count as an atom's unless the density has a maximum there.", "The remaining notes are on the crystal's structure and ground state.", "r²SCAN puts the magnetic metals Cr, Fe and Co too low in energy beside many of their compounds, so one that has been made can seem unstable, most of all where that element is among its competing phases.", "r²SCAN can give a metal moments that are too large, or that the real one lacks, and can choose the wrong order."], "caution": "The crystal's structure or ground state is in some doubt; see the notes after the results.", "structure": {"cell": {"a": 7.627, "c": 3.15}, "sites": [["Ti", "3f", 0.3749, 0, 0], ["Ti", "3g", 0.7602, 0, 0.5], ["Co", "1a", 0, 0, 0], ["In", "2d", "1/3", "2/3", 0.5]], "relaxed_in": "r²SCAN", "starting_structure": "a calculated one from the Alexandria database"}, "values": {"mean_charges_e": {"Ti": 0.92, "Co": -2.41, "In": -1.56}, "charges_of_unlike_sites_e": {"Ti1": 0.87, "Ti2": 0.97}, "mean_basin_volumes_Å3": {"Ti": 13.6, "Co": 21.4, "In": 27.9}}, "ground_state": {"method": "r²SCAN", "program": "our DFT code", "energy_above_hull_meV_per_atom": 57, "magnetic_order": "antiferromagnetic"}, "notes_on_the_results": {"notes": ["The remaining notes are on the crystal's structure and ground state.", "In its magnetic order, a distortion strains the crystal by up to 0.2%, which is averaged out in the structure that is given."]}, "run_times": {"this_property": ["Our DFT code, r²SCAN single point with Bader charges (18 atoms, 300 k-points, spin-polarised): 4.7 min on 16 vCPUs (AMD EPYC)."]}}